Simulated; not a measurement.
{"formula": "La10Ge3Sb3", "space_group": "P-62m", "property": "electric field gradients and quadrupole couplings", "method": {"name": "r²SCAN", "program": "dft", "known_error": "In our tests on 74 crystals, none a known magnet or with a U, 83 quadrupole couplings lay typically 10% from the measured ones, but small ones can be far off, and in four salts with nearly degenerate d orbitals Fe's Mössbauer splittings were mostly 1.6 to 3 times too large."}, "notes": ["The gradients are for atoms at rest. Vzz is the tensor's principal value of largest size. A coupling is the size of eQVzz/h, for the isotope's tabulated quadrupole moment Q (Stone, IAEA, INDC(NDS)-0833, 2021). A site's number counts its element's sites in the structure's order.", "Spin–orbit coupling is left out, which can move the gradients at and beside Sb. In our tests it moved some heavy elements' by next to nothing, and Bi's in Bi₂Se₃ by over half.", "At La1, La2, La3 and Ge, a coarser mesh of k-points may change the gradient by up to a quarter, or by 0.04 × 10²¹ V/m² where it is small.", "The gradients are those of the magnetic state, whose order, uneven filling of the orbitals or slight distortion can give a site a gradient or an asymmetry that the structure's symmetry forbids. Where it makes a site's atoms differ, the largest is given. An NQR line leaves out the hyperfine field of that order, which would split it.", "The remaining notes are on the crystal's structure and ground state.", "r²SCAN can give a metal moments that are too large, or that the real one lacks, and can choose the wrong order."], "caution": "Some of these results are doubtful; see the notes after them.", "values": {"sites": {"La1": {"Vzz_1e21_V_per_m2": -12.1, "asymmetry": 0.16, "isotope": "139La", "quadrupole_coupling_size_MHz": 60.4, "highest_NQR_line_MHz": 12.9}, "La2": {"Vzz_1e21_V_per_m2": -8.82, "asymmetry": 0.55, "isotope": "139La", "quadrupole_coupling_size_MHz": 43.9, "highest_NQR_line_MHz": 9.12}, "La3": {"Vzz_1e21_V_per_m2": 12.2, "asymmetry": 0.0, "isotope": "139La", "quadrupole_coupling_size_MHz": 60.6, "highest_NQR_line_MHz": 13.0}, "Ge": {"Vzz_1e21_V_per_m2": 4.56, "asymmetry": 0.87, "isotope": "73Ge", "quadrupole_coupling_size_MHz": 21.6, "highest_NQR_line_MHz": 3.37}, "Sb": {"Vzz_1e21_V_per_m2": 6.42, "asymmetry": 0.31, "Vzz_axis": "along c", "isotope": "121Sb", "quadrupole_coupling_size_MHz": 84.3, "highest_NQR_line_MHz": 24.8}}}, "structure": {"cell": {"a": 9.408, "c": 6.688}, "sites": [["La", "3f", 0.2632, 0, 0], ["La", "3g", 0.7367, 0, 0.5], ["La", "4h", "1/3", "2/3", 0.2404], ["Ge", "3f", 0.6227, 0, 0], ["Sb", "3g", 0.3835, 0, 0.5]], "relaxed_in": "r²SCAN", "starting_structure": "a calculated one from the Alexandria database"}, "ground_state": {"method": "r²SCAN", "program": "dft", "energy_above_hull_meV_per_atom": 56, "magnetic_order": "ferromagnetic"}, "notes_on_the_results": {"notes": ["By Löwdin's projections, Sb's p orbital along the axis of Vzz holds 1.25 electrons, and the two across it 1.26 each on average. These counts move charge from anions to cations, so they compare only between sites with like neighbours, and to about 0.03 electron. In our tests an imbalance of under 0.2 electron followed the gradient poorly.", "Where the asymmetry is near 1, Vzz's sign and axis say little."]}, "run_times": {"this_property": ["r²SCAN single point with electric field gradients, 2 runs (16 atoms, spin-polarised): 3.2 min (216 k-points) and 4.7 min (490 k-points) on 16 vCPUs (Intel Xeon).", "r²SCAN single point (16 atoms, 216 k-points, spin-polarised): 2.9 min on 16 vCPUs (Intel Xeon).", "Together these used 2.9 vCPU-hours."]}}